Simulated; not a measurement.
{"formula": "MnIn2I8", "space_group": "C2/m", "property": "effective masses", "method": {"name": "r²SCAN+U+rVV10 without spin–orbit coupling or phonons, as the bare bands' conductivity masses, averaged over each edge's carriers at 300 K", "program": "The DFT code and BoltzTraP2 26.3.1", "known_error": "We have no test on magnets, whose masses depend strongly on the functional and the U."}, "notes": ["A carrier's mass is the harmonic mean over directions.", "The distance to the next band is the least at one k-point, among the states within 0.1 eV of the edge.", "Spin–orbit coupling on its heavy atoms can change the masses markedly.", "The moments are held in their order, which a real crystal may have lost at 300 K. Another order, even of nearly the same energy, can halve or double a heavy mass.", "These masses can depend strongly on the U, and with the same U two codes differed by a quarter in one of our tests. Real carriers in such a crystal may hop as small polarons, which are left out.", "The remaining notes are on the crystal's structure and ground state.", "In our tests on five chlorides and bromides, the gap in r²SCAN with a U was up to 1.5 eV too narrow.", "With spin–orbit coupling a gap in r²SCAN+U+rVV10 is usually too narrow, so it needn't be nearer the real one than the gap without.", "r²SCAN+U+rVV10 can choose the wrong magnetic order, or give one to a crystal that really has none."], "caution": "The crystal's structure or ground state is in some doubt; see the notes after the results.", "structure": {"cell": {"a": 14.959, "b": 8.572, "c": 7.031, "beta": 91.49}, "sites": [["Mn", "2a", 0, 0, 0], ["In", "4i", 0.1722, 0, 0.6041], ["I", "4i", 0.1747, 0, 0.2148], ["I", "4i", 0.3433, 0, 0.7289], ["I", "8j", 0.0744, 0.2414, 0.759]], "relaxed_in": "r²SCAN+U+rVV10 (U = 1.7 eV on Mn)", "starting_structure": "a calculated one from the Alexandria database"}, "values": {"electron_mass_mₑ": 0.57, "electron_masses_by_direction_mₑ": {"along a": 0.34, "along b": 0.5, "normal to the ab plane": 3.2}, "electron_density_of_states_mass_mₑ": 1.1, "effective_density_of_conduction_states_at_300_K_per_cm3": 2.8e+19, "distance_to_the_next_conduction_band_of_its_spin_eV": 0.43, "hole_mass_mₑ": 1.8, "hole_masses_by_direction_mₑ": {"along b": 0.65, "at 30° from [101]": 9.2, "at 9° from [10−1]": 21}, "hole_density_of_states_mass_mₑ": 4.1, "effective_density_of_valence_states_at_300_K_per_cm3": 2.1e+20, "distance_to_the_next_valence_band_of_its_spin_eV": 0.0}, "ground_state": {"method": "r²SCAN+U+rVV10", "program": "dft", "energy_above_hull_meV_per_atom": 32, "magnetic_order": "antiferromagnetic", "kind_of_order_is_decided_in_this_method": false}, "notes_on_the_results": {"notes": ["The magnetic cell is twice as large as the crystal's primitive cell. That folds the bands, so the next band can be the same one, brought from another wavevector.", "The remaining notes are on the crystal's structure and ground state.", "The crystal's relaxation moved far from the starting structure.", "Another structure of this formula, one from Alexandria in space group C2/c, lies 8 meV per atom below the crystal.", "The magnetic order is undecided, since the lowest states are too close to rank with confidence. The spins lie 7.0 Å or more apart and hardly couple, so they would be paramagnetic at all but the lowest temperatures.", "The ground state's band edges weren't searched for again with spin–orbit coupling, so its gap with that may be too wide."]}, "run_times": {"this_property": ["r²SCAN+U+rVV10 single point with band energies, 7 runs (22 atoms, 45 k-points, spin-polarised): from 24 s (bands at 21 k-points) to 2.6 min (bands at 320 k-points) on 16 vCPUs, summing to 11 min.", "BoltzTraP2, band interpolation and Boltzmann transport (22 atoms, 24 bands, 652 irreducible k-points): 25 s on 4 vCPUs (AMD EPYC).", "Together these used 2.9 vCPU-hours."]}}